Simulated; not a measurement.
{"formula": "CsRhTe2", "space_group": "R-3m", "property": "orbital make-up of the electronic states", "method": {"name": "r²SCAN+rVV10, with Löwdin's projections of the states", "program": "our DFT code", "known_error": "In our tests on 61 crystals, our DFT code and VASP agreed within 0.05 eV on a centre and 1 point on a share nine times in ten, but another choice of orbitals often changes a share by 10 to 60% of itself, and typically moves a centre by 0.1 eV, or by 0.3 for an early metal's d and 0.7 for a metal's p."}, "notes": ["Our DFT code projects the states on free atoms' orbitals, made orthogonal by Löwdin's method, and our own script averages over energy, so counts and shares are approximate.", "A shell's centre is the mean energy of the middle 80% of its filled states, over all its element's atoms, and its marks are the means around their 10% and 90% points. Its count includes its share of the bonds, so a formally empty shell has one too.", "Energies are from the valence-band top, and states are counted down to −12 eV, or −17 for Cs 5p, Te 5s and Te 5p. A shell may have gaps between its marks, so its centre is a mean and needn't be a level. Weight in a distant band can pull a mark far out, and the centre too.", "The shares of the highest filled and the lowest empty state are means over any states that are degenerate with them. Those within 0.3 eV can differ, since a flatter band nearby can outweigh that state.", "The rest of the states lies in shells that aren't named, such as most elements' outer s, or in no orbital, as between the atoms. Most metals' empty p shells aren't projected on, so their neighbours' counts and shares take in part of that weight.", "The empty d shell of Cs isn't projected on, so the other atoms' shares take in part of that weight.", "These states are calculated without spin–orbit coupling, which would split Cs 5p and Te 5p.", "The remaining notes are on the crystal's structure and ground state.", "Without spin–orbit coupling, a narrow gap in r²SCAN+rVV10 of a compound of Sb, Te, Hg or Tl can be too wide as well as too narrow.", "With spin–orbit coupling a gap in r²SCAN+rVV10 is usually too narrow, so it needn't be nearer the real one than the gap without."], "values": {"filled_shells": {"Cs 5p": {"electrons_per_atom": 5.9, "centre_eV": -9.77, "lower_mark_eV": -10.5, "upper_mark_eV": -9.4}, "Rh 4d": {"electrons_per_atom": 8.3, "centre_eV": -2.32, "lower_mark_eV": -4.3, "upper_mark_eV": -0.9}, "Te 5s": {"electrons_per_atom": 1.8, "centre_eV": -11.24, "lower_mark_eV": -12.2, "upper_mark_eV": -8.2}, "Te 5p": {"electrons_per_atom": 4.4, "centre_eV": -2.83, "lower_mark_eV": -4.8, "upper_mark_eV": -0.5}}, "shares_within_0.3_eV_of_the_valence_band_top_percent": {"Te 5p": 77, "Rh 4d": 16, "Te 5s": 1, "the rest": 6}, "shares_within_0.3_eV_of_the_conduction_band_bottom_percent": {"Te 5p": 40, "Rh 4d": 38, "Te 5s": 7, "the rest": 15}, "shares_of_the_highest_filled_state_percent": {"Te 5p": 82, "Rh 4d": 9, "Te 5s": 2, "the rest": 6}, "shares_of_the_lowest_empty_state_percent": {"Rh 4d": 41, "Te 5p": 28, "Te 5s": 11, "the rest": 20}}, "structure": {"cell": {"a": 4.137, "c": 24.6}, "sites": [["Cs", "3a", 0, 0, 0], ["Rh", "3b", 0, 0, 0.5], ["Te", "6c", 0, 0, 0.2182]], "relaxed_in": "r²SCAN+rVV10", "starting_structure": "a calculated one from the Alexandria database"}, "ground_state": {"method": "r²SCAN+rVV10", "program": "our DFT code", "energy_above_hull_meV_per_atom": 39, "magnetic_order": "none"}, "notes_on_the_results": {"notes": ["The highest energy at which Cs 5p holds most of the states is −9.14 eV, and the next band begins 3.70 eV above that."]}, "run_times": {"this_property": ["Our DFT code, r²SCAN+rVV10 single point with density of states (4 atoms, 7×7×7 k-mesh, 16×16×16 k-mesh for the density of states): 17 s on 16 vCPUs (Intel Xeon)."]}}